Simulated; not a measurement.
{"series": "Pairs of H in oxygen vacancies in amorphous In–Ga–Zn oxide (In:Ga:Zn = 1:4:1)", "what_changes": "the site, named by the metals about the O that was taken out", "about": "These values are gathered from the members' own records, and the series may have further members that aren't given here. A pair of members is compared in the methods that have both. The methods disagree on it if two put it in opposite orders, each by more than any stated margin, and it's otherwise too close to tell if one is within that margin. Signs are counted likewise. A percentage is null where the mean size is within the margin. Agreement between methods doesn't show that they're right.", "quantities": [{"quantity": "the level (+2/0) from the conduction edge, in eV", "methods_and_checks": ["Plane-wave PAW DFT, in periodic amorphous cells of about 72 metal atoms that a learned potential quenched and r²SCAN relaxed. r²SCAN found the structures, and the hybrids are single points there. DD-PBE0 has 1/ε∞ of exact exchange, and HISS is a double range-separated hybrid. \"HSE06, relaxed\" is no single point, but has each structure converged again in HSE06. At each charge DFT relaxed starting structures about the site, and for a full shell that stayed there a learned potential proposed more. The lowest form at the site was taken, which needn't be the lowest in the cell. Where hops were searched, it then settled, step by step, into any lower minimum that it reaches with its electrons kept, either over less than 0.2 eV or, if that minimum is no hop away, by a way no higher than its lowest hop. Values are for the settled form unless they say otherwise. At charge 0 only forms with both H on metals were searched, and others may lie lower. At +2, which was searched less widely, the pair is H₂, or one H on metal with a hydroxyl near it. A formation energy has the Fermi level at the conduction edge, counts O from ½O₂ and H from ½H₂ at rest, and has Kumagai and Oba's correction for a charge's images. A level (q/q′) is the Fermi level at which those charges tie. Levels are counted from the same method's conduction edge in the perfect cell, with its atoms at rest, so a negative one is in the gap and a positive one in the band. A site that has no such form, as one that traps nothing, has no value. From each method's conduction edge, 29 levels lay on average 0.57 eV higher in r²SCAN than in the RPA with G₀W₀'s edge, and 0.40 higher in HSE06 (19 and 14% of G₀W₀'s gap). DD-PBE0's and HISS's differed from the RPA's by 2 and 5% of it (root mean squares), though their gaps are 17% wider. In a larger sample r²SCAN's offset from the RPA was about 60% greater in Ga₂O₃ than in In-rich films, and HSE06's 35% (from seven and eight levels), so both probably understate a fall in levels with Ga. Shallow forms may ionise in a larger cell, and are commonest in films with little Ga. We found no measured thermodynamic level or formation energy of this defect in an amorphous film, so those and their trends with composition are unchecked. HSE06's gap of amorphous InGaZnO₄ is 21% under measured ones, and DD-PBE0's and HISS's are 8 to 9% over."], "members": [{"member": "cell 1, site 158 (InGa2)", "r²SCAN": 0.4, "HSE06": 0.18, "DD-PBE0": -0.31, "HISS": -0.26, "HSE06, relaxed": 0.14}, {"member": "cell 2, site 164 (Ga3)", "r²SCAN": 0.56, "HSE06": 0.33, "DD-PBE0": -0.16, "HISS": -0.11, "HSE06, relaxed": 0.3}, {"member": "cell 3, site 134 (InGaZn)", "r²SCAN": 0.13, "HSE06": -0.1, "DD-PBE0": -0.59, "HISS": -0.5, "HSE06, relaxed": -0.13}, {"member": "cell 4, site 108 (Ga2Zn)", "note": "Its defect led to a lower form of the cell.", "r²SCAN": 0.19, "HSE06": -0.09, "DD-PBE0": -0.62, "HISS": -0.67, "HSE06, relaxed": -0.12}, {"member": "cell 5, site 133 (Ga3Zn)", "r²SCAN": 0.99, "HSE06": 0.82, "DD-PBE0": 0.35, "HISS": 0.49, "HSE06, relaxed": 0.79}, {"member": "cell 6, site 131 (Ga3)", "r²SCAN": -0.01, "HSE06": -0.12, "DD-PBE0": -0.56, "HISS": -0.39, "HSE06, relaxed": -0.15}, {"member": "cell 7, site 161 (InGaZn2)", "r²SCAN": 0.34, "HSE06": 0.1, "DD-PBE0": -0.38, "HISS": -0.31}, {"member": "cell 8, site 91 (InGaZn)", "r²SCAN": 0.43, "HSE06": 0.2, "DD-PBE0": -0.28, "HISS": -0.2, "HSE06, relaxed": 0.18}], "agreement": {"margin": 0.05, "all methods": {"on_each_member's_sign": {"agree": 1, "disagree": 6, "too_close_to_tell": 1}, "on_each_pair's_order": {"agree": 23, "disagree": 3, "too_close_to_tell": 2}}, "HSE06 against r²SCAN": {"on_each_member's_sign": {"agree": 5, "disagree": 2, "too_close_to_tell": 1}, "on_each_pair's_order": {"agree": 24, "disagree": 0, "too_close_to_tell": 4}, "mean_difference": -0.214, "mean_absolute_difference_as_percent_of_the_mean_size": 56.1, "mean_absolute_difference_in_changes_between_members_as_percent_of_their_mean_size": 15.8}, "DD-PBE0 against r²SCAN": {"on_each_member's_sign": {"agree": 1, "disagree": 6, "too_close_to_tell": 1}, "on_each_pair's_order": {"agree": 24, "disagree": 1, "too_close_to_tell": 3}, "mean_difference": -0.698, "mean_absolute_difference_as_percent_of_the_mean_size": 183.0, "mean_absolute_difference_in_changes_between_members_as_percent_of_their_mean_size": 22.8}, "HISS against r²SCAN": {"on_each_member's_sign": {"agree": 1, "disagree": 6, "too_close_to_tell": 1}, "on_each_pair's_order": {"agree": 23, "disagree": 3, "too_close_to_tell": 2}, "mean_difference": -0.623, "mean_absolute_difference_as_percent_of_the_mean_size": 163.3, "mean_absolute_difference_in_changes_between_members_as_percent_of_their_mean_size": 43.5}, "HSE06, relaxed against r²SCAN": {"on_each_member's_sign": {"agree": 4, "disagree": 2, "too_close_to_tell": 1}, "on_each_pair's_order": {"agree": 17, "disagree": 0, "too_close_to_tell": 4}, "mean_difference": -0.24, "mean_absolute_difference_as_percent_of_the_mean_size": 62.0, "mean_absolute_difference_in_changes_between_members_as_percent_of_their_mean_size": 15.6}}}, {"quantity": "the level (+2/0) from the conduction edge once each charge has made the most downhill of its lowest few hops, if any, in eV", "methods_and_checks": ["Plane-wave PAW DFT, in periodic amorphous cells of about 72 metal atoms that a learned potential quenched and r²SCAN relaxed. r²SCAN found the structures, and the hybrids are single points there. DD-PBE0 has 1/ε∞ of exact exchange, and HISS is a double range-separated hybrid. \"HSE06, relaxed\" is no single point, but has each structure converged again in HSE06. At each charge DFT relaxed starting structures about the site, and for a full shell that stayed there a learned potential proposed more. The lowest form at the site was taken, which needn't be the lowest in the cell. Where hops were searched, it then settled, step by step, into any lower minimum that it reaches with its electrons kept, either over less than 0.2 eV or, if that minimum is no hop away, by a way no higher than its lowest hop. Values are for the settled form unless they say otherwise. At charge 0 only forms with both H on metals were searched, and others may lie lower. At +2, which was searched less widely, the pair is H₂, or one H on metal with a hydroxyl near it. A formation energy has the Fermi level at the conduction edge, counts O from ½O₂ and H from ½H₂ at rest, and has Kumagai and Oba's correction for a charge's images. A level (q/q′) is the Fermi level at which those charges tie. Levels are counted from the same method's conduction edge in the perfect cell, with its atoms at rest, so a negative one is in the gap and a positive one in the band. A site that has no such form, as one that traps nothing, has no value. From each method's conduction edge, 29 levels lay on average 0.57 eV higher in r²SCAN than in the RPA with G₀W₀'s edge, and 0.40 higher in HSE06 (19 and 14% of G₀W₀'s gap). DD-PBE0's and HISS's differed from the RPA's by 2 and 5% of it (root mean squares), though their gaps are 17% wider. In a larger sample r²SCAN's offset from the RPA was about 60% greater in Ga₂O₃ than in In-rich films, and HSE06's 35% (from seven and eight levels), so both probably understate a fall in levels with Ga. Shallow forms may ionise in a larger cell, and are commonest in films with little Ga. We found no measured thermodynamic level or formation energy of this defect in an amorphous film, so those and their trends with composition are unchecked. HSE06's gap of amorphous InGaZnO₄ is 21% under measured ones, and DD-PBE0's and HISS's are 8 to 9% over."], "members": [{"member": "cell 1, site 158 (InGa2)", "r²SCAN": 0.4, "HSE06": 0.18, "DD-PBE0": -0.31, "HISS": -0.26, "HSE06, relaxed": 0.14}, {"member": "cell 2, site 164 (Ga3)", "r²SCAN": 0.56, "HSE06": 0.33, "DD-PBE0": -0.16, "HISS": -0.11, "HSE06, relaxed": 0.3}, {"member": "cell 3, site 134 (InGaZn)", "r²SCAN": 0.13, "HSE06": -0.1, "DD-PBE0": -0.59, "HISS": -0.5, "HSE06, relaxed": -0.13}, {"member": "cell 4, site 108 (Ga2Zn)", "note": "Its defect led to a lower form of the cell.", "r²SCAN": 0.19, "HSE06": -0.09, "DD-PBE0": -0.62, "HISS": -0.67, "HSE06, relaxed": -0.12}, {"member": "cell 5, site 133 (Ga3Zn)", "r²SCAN": 0.68, "HSE06": 0.47, "DD-PBE0": 0.01, "HISS": 0.19, "HSE06, relaxed": 0.44}, {"member": "cell 6, site 131 (Ga3)", "r²SCAN": -0.11, "HSE06": -0.27, "DD-PBE0": -0.7, "HISS": -0.48, "HSE06, relaxed": -0.3}, {"member": "cell 7, site 161 (InGaZn2)", "r²SCAN": 0.34, "HSE06": 0.1, "DD-PBE0": -0.38, "HISS": -0.31}, {"member": "cell 8, site 91 (InGaZn)", "r²SCAN": 0.43, "HSE06": 0.2, "DD-PBE0": -0.28, "HISS": -0.2, "HSE06, relaxed": 0.18}], "agreement": {"margin": 0.05, "all methods": {"on_each_member's_sign": {"agree": 1, "disagree": 6, "too_close_to_tell": 1}, "on_each_pair's_order": {"agree": 23, "disagree": 2, "too_close_to_tell": 3}}, "HSE06 against r²SCAN": {"on_each_member's_sign": {"agree": 6, "disagree": 2}, "on_each_pair's_order": {"agree": 26, "disagree": 0, "too_close_to_tell": 2}, "mean_difference": -0.225, "mean_absolute_difference_as_percent_of_the_mean_size": 63.4, "mean_absolute_difference_in_changes_between_members_as_percent_of_their_mean_size": 12.1}, "DD-PBE0 against r²SCAN": {"on_each_member's_sign": {"agree": 1, "disagree": 6, "too_close_to_tell": 1}, "on_each_pair's_order": {"agree": 26, "disagree": 0, "too_close_to_tell": 2}, "mean_difference": -0.706, "mean_absolute_difference_as_percent_of_the_mean_size": 198.9, "mean_absolute_difference_in_changes_between_members_as_percent_of_their_mean_size": 21.6}, "HISS against r²SCAN": {"on_each_member's_sign": {"agree": 2, "disagree": 6}, "on_each_pair's_order": {"agree": 23, "disagree": 2, "too_close_to_tell": 3}, "mean_difference": -0.62, "mean_absolute_difference_as_percent_of_the_mean_size": 174.6, "mean_absolute_difference_in_changes_between_members_as_percent_of_their_mean_size": 52.5}, "HSE06, relaxed against r²SCAN": {"on_each_member's_sign": {"agree": 5, "disagree": 2}, "on_each_pair's_order": {"agree": 19, "disagree": 0, "too_close_to_tell": 2}, "mean_difference": -0.253, "mean_absolute_difference_as_percent_of_the_mean_size": 70.8, "mean_absolute_difference_in_changes_between_members_as_percent_of_their_mean_size": 11.8}}}, {"quantity": "the formation energy at charge +2, in eV", "methods_and_checks": ["Plane-wave PAW DFT, in periodic amorphous cells of about 72 metal atoms that a learned potential quenched and r²SCAN relaxed. r²SCAN found the structures, and the hybrids are single points there. DD-PBE0 has 1/ε∞ of exact exchange, and HISS is a double range-separated hybrid. \"HSE06, relaxed\" is no single point, but has each structure converged again in HSE06. At each charge DFT relaxed starting structures about the site, and for a full shell that stayed there a learned potential proposed more. The lowest form at the site was taken, which needn't be the lowest in the cell. Where hops were searched, it then settled, step by step, into any lower minimum that it reaches with its electrons kept, either over less than 0.2 eV or, if that minimum is no hop away, by a way no higher than its lowest hop. Values are for the settled form unless they say otherwise. At charge 0 only forms with both H on metals were searched, and others may lie lower. At +2, which was searched less widely, the pair is H₂, or one H on metal with a hydroxyl near it. A formation energy has the Fermi level at the conduction edge, counts O from ½O₂ and H from ½H₂ at rest, and has Kumagai and Oba's correction for a charge's images. A level (q/q′) is the Fermi level at which those charges tie. Levels are counted from the same method's conduction edge in the perfect cell, with its atoms at rest, so a negative one is in the gap and a positive one in the band. A site that has no such form, as one that traps nothing, has no value. From each method's conduction edge, 29 levels lay on average 0.57 eV higher in r²SCAN than in the RPA with G₀W₀'s edge, and 0.40 higher in HSE06 (19 and 14% of G₀W₀'s gap). DD-PBE0's and HISS's differed from the RPA's by 2 and 5% of it (root mean squares), though their gaps are 17% wider. In a larger sample r²SCAN's offset from the RPA was about 60% greater in Ga₂O₃ than in In-rich films, and HSE06's 35% (from seven and eight levels), so both probably understate a fall in levels with Ga. Shallow forms may ionise in a larger cell, and are commonest in films with little Ga. We found no measured thermodynamic level or formation energy of this defect in an amorphous film, so those and their trends with composition are unchecked. HSE06's gap of amorphous InGaZnO₄ is 21% under measured ones, and DD-PBE0's and HISS's are 8 to 9% over."], "members": [{"member": "cell 1, site 158 (InGa2)", "r²SCAN": 3.25, "HSE06": 3.64, "DD-PBE0": 4.67, "HISS": 4.79, "HSE06, relaxed": 3.71}, {"member": "cell 2, site 164 (Ga3)", "r²SCAN": 3.18, "HSE06": 3.56, "DD-PBE0": 4.56, "HISS": 4.63, "HSE06, relaxed": 3.61}, {"member": "cell 3, site 134 (InGaZn)", "r²SCAN": 3.28, "HSE06": 3.58, "DD-PBE0": 4.58, "HISS": 4.62, "HSE06, relaxed": 3.63}, {"member": "cell 4, site 108 (Ga2Zn)", "note": "Its defect led to a lower form of the cell.", "r²SCAN": 3.45, "HSE06": 3.9, "DD-PBE0": 4.92, "HISS": 5.1, "HSE06, relaxed": 3.94}, {"member": "cell 5, site 133 (Ga3Zn)", "r²SCAN": 2.49, "HSE06": 2.74, "DD-PBE0": 3.71, "HISS": 3.67, "HSE06, relaxed": 2.8}, {"member": "cell 6, site 131 (Ga3)", "r²SCAN": 4.09, "HSE06": 4.31, "DD-PBE0": 5.26, "HISS": 5.18, "HSE06, relaxed": 4.37}, {"member": "cell 7, site 161 (InGaZn2)", "r²SCAN": 3.51, "HSE06": 3.83, "DD-PBE0": 4.84, "HISS": 4.89}, {"member": "cell 8, site 91 (InGaZn)", "r²SCAN": 3.63, "HSE06": 3.97, "DD-PBE0": 4.98, "HISS": 5.06, "HSE06, relaxed": 4.02}], "agreement": {"margin": 0.05, "all methods": {"on_each_member's_sign": {"agree": 8, "disagree": 0}, "on_each_pair's_order": {"agree": 24, "disagree": 1, "too_close_to_tell": 3}}, "HSE06 against r²SCAN": {"on_each_member's_sign": {"agree": 8, "disagree": 0}, "on_each_pair's_order": {"agree": 25, "disagree": 1, "too_close_to_tell": 2}, "mean_difference": 0.331, "mean_absolute_difference_as_percent_of_the_mean_size": 9.9, "mean_absolute_difference_in_changes_between_members_as_percent_of_their_mean_size": 17.8}, "DD-PBE0 against r²SCAN": {"on_each_member's_sign": {"agree": 8, "disagree": 0}, "on_each_pair's_order": {"agree": 25, "disagree": 1, "too_close_to_tell": 2}, "mean_difference": 1.33, "mean_absolute_difference_as_percent_of_the_mean_size": 39.6, "mean_absolute_difference_in_changes_between_members_as_percent_of_their_mean_size": 23.3}, "HISS against r²SCAN": {"on_each_member's_sign": {"agree": 8, "disagree": 0}, "on_each_pair's_order": {"agree": 24, "disagree": 1, "too_close_to_tell": 3}, "mean_difference": 1.38, "mean_absolute_difference_as_percent_of_the_mean_size": 41.1, "mean_absolute_difference_in_changes_between_members_as_percent_of_their_mean_size": 42.4}, "HSE06, relaxed against r²SCAN": {"on_each_member's_sign": {"agree": 7, "disagree": 0}, "on_each_pair's_order": {"agree": 19, "disagree": 0, "too_close_to_tell": 2}, "mean_difference": 0.387, "mean_absolute_difference_as_percent_of_the_mean_size": 11.6, "mean_absolute_difference_in_changes_between_members_as_percent_of_their_mean_size": 17.1}}}, {"quantity": "the formation energy at charge 0, in eV", "methods_and_checks": ["Plane-wave PAW DFT, in periodic amorphous cells of about 72 metal atoms that a learned potential quenched and r²SCAN relaxed. r²SCAN found the structures, and the hybrids are single points there. DD-PBE0 has 1/ε∞ of exact exchange, and HISS is a double range-separated hybrid. \"HSE06, relaxed\" is no single point, but has each structure converged again in HSE06. At each charge DFT relaxed starting structures about the site, and for a full shell that stayed there a learned potential proposed more. The lowest form at the site was taken, which needn't be the lowest in the cell. Where hops were searched, it then settled, step by step, into any lower minimum that it reaches with its electrons kept, either over less than 0.2 eV or, if that minimum is no hop away, by a way no higher than its lowest hop. Values are for the settled form unless they say otherwise. At charge 0 only forms with both H on metals were searched, and others may lie lower. At +2, which was searched less widely, the pair is H₂, or one H on metal with a hydroxyl near it. A formation energy has the Fermi level at the conduction edge, counts O from ½O₂ and H from ½H₂ at rest, and has Kumagai and Oba's correction for a charge's images. A level (q/q′) is the Fermi level at which those charges tie. Levels are counted from the same method's conduction edge in the perfect cell, with its atoms at rest, so a negative one is in the gap and a positive one in the band. A site that has no such form, as one that traps nothing, has no value. From each method's conduction edge, 29 levels lay on average 0.57 eV higher in r²SCAN than in the RPA with G₀W₀'s edge, and 0.40 higher in HSE06 (19 and 14% of G₀W₀'s gap). DD-PBE0's and HISS's differed from the RPA's by 2 and 5% of it (root mean squares), though their gaps are 17% wider. In a larger sample r²SCAN's offset from the RPA was about 60% greater in Ga₂O₃ than in In-rich films, and HSE06's 35% (from seven and eight levels), so both probably understate a fall in levels with Ga. Shallow forms may ionise in a larger cell, and are commonest in films with little Ga. We found no measured thermodynamic level or formation energy of this defect in an amorphous film, so those and their trends with composition are unchecked. HSE06's gap of amorphous InGaZnO₄ is 21% under measured ones, and DD-PBE0's and HISS's are 8 to 9% over."], "members": [{"member": "cell 1, site 158 (InGa2)", "r²SCAN": 4.05, "HSE06": 3.99, "DD-PBE0": 4.04, "HISS": 4.26, "HSE06, relaxed": 3.99}, {"member": "cell 2, site 164 (Ga3)", "r²SCAN": 4.3, "HSE06": 4.21, "DD-PBE0": 4.24, "HISS": 4.41, "HSE06, relaxed": 4.2}, {"member": "cell 3, site 134 (InGaZn)", "r²SCAN": 3.54, "HSE06": 3.38, "DD-PBE0": 3.39, "HISS": 3.62, "HSE06, relaxed": 3.37}, {"member": "cell 4, site 108 (Ga2Zn)", "note": "Its defect led to a lower form of the cell.", "r²SCAN": 3.83, "HSE06": 3.71, "DD-PBE0": 3.68, "HISS": 3.77, "HSE06, relaxed": 3.71}, {"member": "cell 5, site 133 (Ga3Zn)", "r²SCAN": 4.46, "HSE06": 4.37, "DD-PBE0": 4.41, "HISS": 4.65, "HSE06, relaxed": 4.37}, {"member": "cell 6, site 131 (Ga3)", "r²SCAN": 4.06, "HSE06": 4.08, "DD-PBE0": 4.13, "HISS": 4.4, "HSE06, relaxed": 4.08}, {"member": "cell 7, site 161 (InGaZn2)", "r²SCAN": 4.18, "HSE06": 4.03, "DD-PBE0": 4.07, "HISS": 4.26, "HSE06, relaxed": 4.01}, {"member": "cell 8, site 91 (InGaZn)", "r²SCAN": 4.49, "HSE06": 4.37, "DD-PBE0": 4.41, "HISS": 4.67, "HSE06, relaxed": 4.38}], "agreement": {"margin": 0.05, "all methods": {"on_each_member's_sign": {"agree": 8, "disagree": 0}, "on_each_pair's_order": {"agree": 23, "disagree": 1, "too_close_to_tell": 4}}, "HSE06 against r²SCAN": {"on_each_member's_sign": {"agree": 8, "disagree": 0}, "on_each_pair's_order": {"agree": 24, "disagree": 0, "too_close_to_tell": 4}, "mean_difference": -0.0962, "mean_absolute_difference_as_percent_of_the_mean_size": 2.5, "mean_absolute_difference_in_changes_between_members_as_percent_of_their_mean_size": 17.2}, "DD-PBE0 against r²SCAN": {"on_each_member's_sign": {"agree": 8, "disagree": 0}, "on_each_pair's_order": {"agree": 24, "disagree": 1, "too_close_to_tell": 3}, "mean_difference": -0.0675, "mean_absolute_difference_as_percent_of_the_mean_size": 2.1, "mean_absolute_difference_in_changes_between_members_as_percent_of_their_mean_size": 22.9}, "HISS against r²SCAN": {"on_each_member's_sign": {"agree": 8, "disagree": 0}, "on_each_pair's_order": {"agree": 23, "disagree": 1, "too_close_to_tell": 4}, "mean_difference": 0.141, "mean_absolute_difference_as_percent_of_the_mean_size": 3.8, "mean_absolute_difference_in_changes_between_members_as_percent_of_their_mean_size": 36.1}, "HSE06, relaxed against r²SCAN": {"on_each_member's_sign": {"agree": 8, "disagree": 0}, "on_each_pair's_order": {"agree": 24, "disagree": 1, "too_close_to_tell": 3}, "mean_difference": -0.1, "mean_absolute_difference_as_percent_of_the_mean_size": 2.6, "mean_absolute_difference_in_changes_between_members_as_percent_of_their_mean_size": 18.6}}}, {"quantity": "the energy of filling the same site's vacancy from H₂, from charge 0 to 0, for each H and with electrons at the conduction edge, in eV", "methods_and_checks": ["Plane-wave PAW DFT, in periodic amorphous cells of about 72 metal atoms that a learned potential quenched and r²SCAN relaxed. r²SCAN found the structures, and the hybrids are single points there. DD-PBE0 has 1/ε∞ of exact exchange, and HISS is a double range-separated hybrid. \"HSE06, relaxed\" is no single point, but has each structure converged again in HSE06. At each charge DFT relaxed starting structures about the site, and for a full shell that stayed there a learned potential proposed more. The lowest form at the site was taken, which needn't be the lowest in the cell. Where hops were searched, it then settled, step by step, into any lower minimum that it reaches with its electrons kept, either over less than 0.2 eV or, if that minimum is no hop away, by a way no higher than its lowest hop. Values are for the settled form unless they say otherwise. At charge 0 only forms with both H on metals were searched, and others may lie lower. At +2, which was searched less widely, the pair is H₂, or one H on metal with a hydroxyl near it. A formation energy has the Fermi level at the conduction edge, counts O from ½O₂ and H from ½H₂ at rest, and has Kumagai and Oba's correction for a charge's images. A level (q/q′) is the Fermi level at which those charges tie. Levels are counted from the same method's conduction edge in the perfect cell, with its atoms at rest, so a negative one is in the gap and a positive one in the band. A site that has no such form, as one that traps nothing, has no value. From each method's conduction edge, 29 levels lay on average 0.57 eV higher in r²SCAN than in the RPA with G₀W₀'s edge, and 0.40 higher in HSE06 (19 and 14% of G₀W₀'s gap). DD-PBE0's and HISS's differed from the RPA's by 2 and 5% of it (root mean squares), though their gaps are 17% wider. In a larger sample r²SCAN's offset from the RPA was about 60% greater in Ga₂O₃ than in In-rich films, and HSE06's 35% (from seven and eight levels), so both probably understate a fall in levels with Ga. Shallow forms may ionise in a larger cell, and are commonest in films with little Ga. We found no measured thermodynamic level or formation energy of this defect in an amorphous film, so those and their trends with composition are unchecked. HSE06's gap of amorphous InGaZnO₄ is 21% under measured ones, and DD-PBE0's and HISS's are 8 to 9% over."], "members": [{"member": "cell 1, site 158 (InGa2)", "r²SCAN": -0.05, "HSE06": -0.01, "DD-PBE0": -0.04, "HISS": -0.11, "HSE06, relaxed": -0.01}, {"member": "cell 2, site 164 (Ga3)", "r²SCAN": 0.14, "HSE06": 0.18, "DD-PBE0": 0.15, "HISS": 0.09, "HSE06, relaxed": 0.17}, {"member": "cell 3, site 134 (InGaZn)", "note": "The bare vacancy is shallow in r²SCAN.", "r²SCAN": -0.16, "HSE06": -0.18, "DD-PBE0": -0.23, "HISS": -0.35, "HSE06, relaxed": -0.16}, {"member": "cell 5, site 133 (Ga3Zn)", "r²SCAN": 0.27, "HSE06": 0.3, "DD-PBE0": 0.27, "HISS": 0.21, "HSE06, relaxed": 0.3}, {"member": "cell 7, site 161 (InGaZn2)", "r²SCAN": 0.09, "HSE06": 0.1, "DD-PBE0": 0.07, "HISS": -0.03, "HSE06, relaxed": 0.1}, {"member": "cell 8, site 91 (InGaZn)", "r²SCAN": 0.5, "HSE06": 0.53, "DD-PBE0": 0.5, "HISS": 0.45, "HSE06, relaxed": 0.53}], "agreement": {"margin": 0.05, "all methods": {"on_each_member's_sign": {"agree": 4, "disagree": 0, "too_close_to_tell": 2}, "on_each_pair's_order": {"agree": 14, "disagree": 0, "too_close_to_tell": 1}}, "HSE06 against r²SCAN": {"on_each_member's_sign": {"agree": 5, "disagree": 0, "too_close_to_tell": 1}, "on_each_pair's_order": {"agree": 14, "disagree": 0, "too_close_to_tell": 1}, "mean_difference": 0.0217, "mean_absolute_difference_as_percent_of_the_mean_size": 14.0, "mean_absolute_difference_in_changes_between_members_as_percent_of_their_mean_size": 9.0}, "DD-PBE0 against r²SCAN": {"on_each_member's_sign": {"agree": 5, "disagree": 0, "too_close_to_tell": 1}, "on_each_pair's_order": {"agree": 14, "disagree": 0, "too_close_to_tell": 1}, "mean_difference": -0.0117, "mean_absolute_difference_as_percent_of_the_mean_size": 9.1, "mean_absolute_difference_in_changes_between_members_as_percent_of_their_mean_size": 11.4}, "HISS against r²SCAN": {"on_each_member's_sign": {"agree": 4, "disagree": 0, "too_close_to_tell": 2}, "on_each_pair's_order": {"agree": 14, "disagree": 0, "too_close_to_tell": 1}, "mean_difference": -0.0883, "mean_absolute_difference_as_percent_of_the_mean_size": 43.8, "mean_absolute_difference_in_changes_between_members_as_percent_of_their_mean_size": 21.1}, "HSE06, relaxed against r²SCAN": {"on_each_member's_sign": {"agree": 5, "disagree": 0, "too_close_to_tell": 1}, "on_each_pair's_order": {"agree": 14, "disagree": 0, "too_close_to_tell": 1}, "mean_difference": 0.0233, "mean_absolute_difference_as_percent_of_the_mean_size": 11.6, "mean_absolute_difference_in_changes_between_members_as_percent_of_their_mean_size": 6.0}}}, {"quantity": "the energy of filling the same site's vacancy from H₂, from charge +2 to 0, for each H and with electrons at the conduction edge, in eV", "methods_and_checks": ["Plane-wave PAW DFT, in periodic amorphous cells of about 72 metal atoms that a learned potential quenched and r²SCAN relaxed. r²SCAN found the structures, and the hybrids are single points there. DD-PBE0 has 1/ε∞ of exact exchange, and HISS is a double range-separated hybrid. \"HSE06, relaxed\" is no single point, but has each structure converged again in HSE06. At each charge DFT relaxed starting structures about the site, and for a full shell that stayed there a learned potential proposed more. The lowest form at the site was taken, which needn't be the lowest in the cell. Where hops were searched, it then settled, step by step, into any lower minimum that it reaches with its electrons kept, either over less than 0.2 eV or, if that minimum is no hop away, by a way no higher than its lowest hop. Values are for the settled form unless they say otherwise. At charge 0 only forms with both H on metals were searched, and others may lie lower. At +2, which was searched less widely, the pair is H₂, or one H on metal with a hydroxyl near it. A formation energy has the Fermi level at the conduction edge, counts O from ½O₂ and H from ½H₂ at rest, and has Kumagai and Oba's correction for a charge's images. A level (q/q′) is the Fermi level at which those charges tie. Levels are counted from the same method's conduction edge in the perfect cell, with its atoms at rest, so a negative one is in the gap and a positive one in the band. A site that has no such form, as one that traps nothing, has no value. From each method's conduction edge, 29 levels lay on average 0.57 eV higher in r²SCAN than in the RPA with G₀W₀'s edge, and 0.40 higher in HSE06 (19 and 14% of G₀W₀'s gap). DD-PBE0's and HISS's differed from the RPA's by 2 and 5% of it (root mean squares), though their gaps are 17% wider. In a larger sample r²SCAN's offset from the RPA was about 60% greater in Ga₂O₃ than in In-rich films, and HSE06's 35% (from seven and eight levels), so both probably understate a fall in levels with Ga. Shallow forms may ionise in a larger cell, and are commonest in films with little Ga. We found no measured thermodynamic level or formation energy of this defect in an amorphous film, so those and their trends with composition are unchecked. HSE06's gap of amorphous InGaZnO₄ is 21% under measured ones, and DD-PBE0's and HISS's are 8 to 9% over."], "members": [{"member": "cell 1, site 158 (InGa2)", "r²SCAN": -0.23, "HSE06": -0.44, "DD-PBE0": -0.94, "HISS": -0.92, "HSE06, relaxed": -0.48}, {"member": "cell 2, site 164 (Ga3)", "r²SCAN": 0.19, "HSE06": 0.02, "DD-PBE0": -0.48, "HISS": -0.45, "HSE06, relaxed": -0.01}, {"member": "cell 3, site 134 (InGaZn)", "r²SCAN": 0.16, "HSE06": -0.05, "DD-PBE0": -0.56, "HISS": -0.47, "HSE06, relaxed": -0.08}, {"member": "cell 5, site 133 (Ga3Zn)", "r²SCAN": 0.37, "HSE06": 0.21, "DD-PBE0": -0.29, "HISS": -0.24, "HSE06, relaxed": 0.19}, {"member": "cell 7, site 161 (InGaZn2)", "r²SCAN": 0.16, "HSE06": -0.07, "DD-PBE0": -0.59, "HISS": -0.59, "HSE06, relaxed": -0.1}, {"member": "cell 8, site 91 (InGaZn)", "r²SCAN": -0.12, "HSE06": -0.33, "DD-PBE0": -0.82, "HISS": -0.77, "HSE06, relaxed": -0.35}], "agreement": {"margin": 0.05, "all methods": {"on_each_member's_sign": {"agree": 2, "disagree": 4}, "on_each_pair's_order": {"agree": 12, "disagree": 0, "too_close_to_tell": 3}}, "HSE06 against r²SCAN": {"on_each_member's_sign": {"agree": 3, "disagree": 1, "too_close_to_tell": 2}, "on_each_pair's_order": {"agree": 12, "disagree": 0, "too_close_to_tell": 3}, "mean_difference": -0.198, "mean_absolute_difference_as_percent_of_the_mean_size": 96.7, "mean_absolute_difference_in_changes_between_members_as_percent_of_their_mean_size": 12.0}, "DD-PBE0 against r²SCAN": {"on_each_member's_sign": {"agree": 2, "disagree": 4}, "on_each_pair's_order": {"agree": 12, "disagree": 0, "too_close_to_tell": 3}, "mean_difference": -0.702, "mean_absolute_difference_as_percent_of_the_mean_size": 342.3, "mean_absolute_difference_in_changes_between_members_as_percent_of_their_mean_size": 15.5}, "HISS against r²SCAN": {"on_each_member's_sign": {"agree": 2, "disagree": 4}, "on_each_pair's_order": {"agree": 12, "disagree": 0, "too_close_to_tell": 3}, "mean_difference": -0.662, "mean_absolute_difference_as_percent_of_the_mean_size": 322.8, "mean_absolute_difference_in_changes_between_members_as_percent_of_their_mean_size": 22.6}, "HSE06, relaxed against r²SCAN": {"on_each_member's_sign": {"agree": 3, "disagree": 2, "too_close_to_tell": 1}, "on_each_pair's_order": {"agree": 12, "disagree": 0, "too_close_to_tell": 3}, "mean_difference": -0.227, "mean_absolute_difference_as_percent_of_the_mean_size": 110.6, "mean_absolute_difference_in_changes_between_members_as_percent_of_their_mean_size": 14.2}}}, {"quantity": "the barrier of the lowest hop found at charge 0 (H moves among the metals), in eV", "methods_and_checks": ["Plane-wave PAW DFT, in periodic amorphous cells of about 72 metal atoms that a learned potential quenched and r²SCAN relaxed. r²SCAN found the structures, and the hybrids are single points there. DD-PBE0 has 1/ε∞ of exact exchange, and HISS is a double range-separated hybrid. \"HSE06, relaxed\" is no single point, but has each structure converged again in HSE06. At each charge DFT relaxed starting structures about the site, and for a full shell that stayed there a learned potential proposed more. The lowest form at the site was taken, which needn't be the lowest in the cell. Where hops were searched, it then settled, step by step, into any lower minimum that it reaches with its electrons kept, either over less than 0.2 eV or, if that minimum is no hop away, by a way no higher than its lowest hop. Values are for the settled form unless they say otherwise. At charge 0 only forms with both H on metals were searched, and others may lie lower. At +2, which was searched less widely, the pair is H₂, or one H on metal with a hydroxyl near it. A hop moves an O or H by over 1.5 Å to another site, or changes what an H is bonded to. It keeps any trapped electrons at every minimum and saddle on its way, and in r²SCAN has a barrier back of at least 0.15 eV. Its barrier is r²SCAN's highest saddle over the start, with no zero-point energy or correction for images. Where it has several, those within 0.1 eV of that one were tested too, and some lower ones, as where its prefactor is large. Its rate adds the waiting time over any of them that lengthens the wait by a quarter or more in some method. An untested one may still be the slowest. A rate is along that one way, and counts no time in any minimum but the start. A hop's end may fall further. A single hop may be undone, so these aren't the activation energies of diffusion. A hop is a site's lowest of its sort in r²SCAN, even where the defect would sooner ionise. A site has no value where none of that sort was converged, and may have none where its search suggests a lower one, so those that have one needn't be typical. Nor has it one in a method in which the hop is shallow, with a filled level at its start or a counted saddle over the conduction edge or within 0.3 eV of it. Against the RPA at the same structures, 36 barriers of defects with H were on average 12% lower in r²SCAN, and 7 to 8% in HSE06 and DD-PBE0, while HISS's scattered by 12%. For 24 of bare vacancies, the root mean square difference was 5% in HSE06 and DD-PBE0, 10% in r²SCAN and 14% in HISS. Converged again in cells eight times as large, in r²SCAN at the lower cutoff, 61 barriers moved by 0.10 eV (root mean square; 12% of their mean), and most where the defect rearranges the film widely. Nine more had saddles whose filled level lay over r²SCAN's conduction edge or within 0.3 eV of it, and at least four of those ionised. Even with their electrons kept at the defect, the nine fell by 25% on average (17% in HSE06 at those structures), and two by over 75%. We found no measured barrier or rate that is known to be this defect's, so these values are unchecked. Models of films' anneals and transistors' drift that were built on like calculations have missed their tests against measurements."], "members": [{"member": "cell 1, site 158 (InGa2)", "r²SCAN": 1.09, "HSE06": 1.16, "DD-PBE0": 1.19, "HISS": 1.35, "HSE06, relaxed": 1.15}, {"member": "cell 2, site 164 (Ga3)", "r²SCAN": 0.91, "HSE06": 0.97, "DD-PBE0": 1.01, "HISS": 1.23, "HSE06, relaxed": 0.97}, {"member": "cell 3, site 134 (InGaZn)", "r²SCAN": 1.08, "HSE06": 1.1, "DD-PBE0": 1.11, "HISS": 1.1, "HSE06, relaxed": 1.1}, {"member": "cell 4, site 108 (Ga2Zn)", "note": "Its defect led to a lower form of the cell.", "r²SCAN": 0.74, "HSE06": 0.81, "DD-PBE0": 0.89, "HISS": 1.1, "HSE06, relaxed": 0.82}, {"member": "cell 5, site 133 (Ga3Zn)", "r²SCAN": 0.4, "HSE06": 0.44, "DD-PBE0": 0.45, "HISS": 0.45, "HSE06, relaxed": 0.44}, {"member": "cell 6, site 131 (Ga3)", "r²SCAN": 1.26, "HSE06": 1.23, "DD-PBE0": 1.22, "HISS": 1.26, "HSE06, relaxed": 1.23}, {"member": "cell 7, site 161 (InGaZn2)", "r²SCAN": 0.92, "HSE06": 0.91, "DD-PBE0": 0.92, "HISS": 0.96, "HSE06, relaxed": 0.92}, {"member": "cell 8, site 91 (InGaZn)", "r²SCAN": 0.34, "HSE06": 0.39, "DD-PBE0": 0.41, "HISS": 0.5, "HSE06, relaxed": 0.39}], "agreement": {"margin": 0.05, "all methods": {"on_each_member's_sign": {"agree": 8, "disagree": 0}, "on_each_pair's_order": {"agree": 20, "disagree": 3, "too_close_to_tell": 5}}, "HSE06 against r²SCAN": {"on_each_member's_sign": {"agree": 8, "disagree": 0}, "on_each_pair's_order": {"agree": 25, "disagree": 0, "too_close_to_tell": 3}, "mean_difference": 0.0337, "mean_absolute_difference_as_percent_of_the_mean_size": 5.2, "mean_absolute_difference_in_changes_between_members_as_percent_of_their_mean_size": 11.3}, "DD-PBE0 against r²SCAN": {"on_each_member's_sign": {"agree": 8, "disagree": 0}, "on_each_pair's_order": {"agree": 23, "disagree": 0, "too_close_to_tell": 5}, "mean_difference": 0.0575, "mean_absolute_difference_as_percent_of_the_mean_size": 8.0, "mean_absolute_difference_in_changes_between_members_as_percent_of_their_mean_size": 18.9}, "HISS against r²SCAN": {"on_each_member's_sign": {"agree": 8, "disagree": 0}, "on_each_pair's_order": {"agree": 20, "disagree": 3, "too_close_to_tell": 5}, "mean_difference": 0.151, "mean_absolute_difference_as_percent_of_the_mean_size": 18.0, "mean_absolute_difference_in_changes_between_members_as_percent_of_their_mean_size": 43.9}, "HSE06, relaxed against r²SCAN": {"on_each_member's_sign": {"agree": 8, "disagree": 0}, "on_each_pair's_order": {"agree": 25, "disagree": 0, "too_close_to_tell": 3}, "mean_difference": 0.035, "mean_absolute_difference_as_percent_of_the_mean_size": 5.0, "mean_absolute_difference_in_changes_between_members_as_percent_of_their_mean_size": 11.0}}}, {"quantity": "the barrier of the lowest hop found at charge 0 (from two H on metals to one H on metal and a hydroxyl), in eV", "methods_and_checks": ["Plane-wave PAW DFT, in periodic amorphous cells of about 72 metal atoms that a learned potential quenched and r²SCAN relaxed. r²SCAN found the structures, and the hybrids are single points there. DD-PBE0 has 1/ε∞ of exact exchange, and HISS is a double range-separated hybrid. \"HSE06, relaxed\" is no single point, but has each structure converged again in HSE06. At each charge DFT relaxed starting structures about the site, and for a full shell that stayed there a learned potential proposed more. The lowest form at the site was taken, which needn't be the lowest in the cell. Where hops were searched, it then settled, step by step, into any lower minimum that it reaches with its electrons kept, either over less than 0.2 eV or, if that minimum is no hop away, by a way no higher than its lowest hop. Values are for the settled form unless they say otherwise. At charge 0 only forms with both H on metals were searched, and others may lie lower. At +2, which was searched less widely, the pair is H₂, or one H on metal with a hydroxyl near it. A hop moves an O or H by over 1.5 Å to another site, or changes what an H is bonded to. It keeps any trapped electrons at every minimum and saddle on its way, and in r²SCAN has a barrier back of at least 0.15 eV. Its barrier is r²SCAN's highest saddle over the start, with no zero-point energy or correction for images. Where it has several, those within 0.1 eV of that one were tested too, and some lower ones, as where its prefactor is large. Its rate adds the waiting time over any of them that lengthens the wait by a quarter or more in some method. An untested one may still be the slowest. A rate is along that one way, and counts no time in any minimum but the start. A hop's end may fall further. A single hop may be undone, so these aren't the activation energies of diffusion. A hop is a site's lowest of its sort in r²SCAN, even where the defect would sooner ionise. A site has no value where none of that sort was converged, and may have none where its search suggests a lower one, so those that have one needn't be typical. Nor has it one in a method in which the hop is shallow, with a filled level at its start or a counted saddle over the conduction edge or within 0.3 eV of it. Against the RPA at the same structures, 36 barriers of defects with H were on average 12% lower in r²SCAN, and 7 to 8% in HSE06 and DD-PBE0, while HISS's scattered by 12%. For 24 of bare vacancies, the root mean square difference was 5% in HSE06 and DD-PBE0, 10% in r²SCAN and 14% in HISS. Converged again in cells eight times as large, in r²SCAN at the lower cutoff, 61 barriers moved by 0.10 eV (root mean square; 12% of their mean), and most where the defect rearranges the film widely. Nine more had saddles whose filled level lay over r²SCAN's conduction edge or within 0.3 eV of it, and at least four of those ionised. Even with their electrons kept at the defect, the nine fell by 25% on average (17% in HSE06 at those structures), and two by over 75%. We found no measured barrier or rate that is known to be this defect's, so these values are unchecked. Models of films' anneals and transistors' drift that were built on like calculations have missed their tests against measurements."], "members": [{"member": "cell 1, site 158 (InGa2)", "r²SCAN": 1.43, "HSE06": 1.43, "DD-PBE0": 1.49, "HISS": 1.65, "HSE06, relaxed": 1.43}, {"member": "cell 2, site 164 (Ga3)", "r²SCAN": 0.66, "HSE06": 0.7, "DD-PBE0": 0.76, "HISS": 0.99, "HSE06, relaxed": 0.71}, {"member": "cell 3, site 134 (InGaZn)", "r²SCAN": 0.66, "HSE06": 0.69, "DD-PBE0": 0.71, "HISS": 0.73, "HSE06, relaxed": 0.69}, {"member": "cell 4, site 108 (Ga2Zn)", "note": "Its defect led to a lower form of the cell.", "r²SCAN": 1.58, "HSE06": 1.7, "DD-PBE0": 1.81, "HISS": 2.09, "HSE06, relaxed": 1.7}, {"member": "cell 5, site 133 (Ga3Zn)", "r²SCAN": 1.48, "HSE06": 1.55, "DD-PBE0": 1.64, "HISS": 1.85, "HSE06, relaxed": 1.55}, {"member": "cell 6, site 131 (Ga3)", "r²SCAN": 0.95, "HSE06": 0.99, "DD-PBE0": 1.05, "HISS": 1.17, "HSE06, relaxed": 0.98}, {"member": "cell 7, site 161 (InGaZn2)", "HSE06": 1.32, "DD-PBE0": 1.37, "HISS": 1.51, "HSE06, relaxed": 1.32}, {"member": "cell 8, site 91 (InGaZn)", "r²SCAN": 0.68, "HSE06": 0.71, "DD-PBE0": 0.77, "HISS": 0.9, "HSE06, relaxed": 0.71}], "agreement": {"margin": 0.05, "all methods": {"on_each_member's_sign": {"agree": 8, "disagree": 0}, "on_each_pair's_order": {"agree": 24, "disagree": 0, "too_close_to_tell": 4}}, "DD-PBE0 against HSE06": {"on_each_member's_sign": {"agree": 8, "disagree": 0}, "on_each_pair's_order": {"agree": 25, "disagree": 0, "too_close_to_tell": 3}, "mean_difference": 0.0638, "mean_absolute_difference_as_percent_of_the_mean_size": 5.6, "mean_absolute_difference_in_changes_between_members_as_percent_of_their_mean_size": 6.0}, "HISS against HSE06": {"on_each_member's_sign": {"agree": 8, "disagree": 0}, "on_each_pair's_order": {"agree": 25, "disagree": 0, "too_close_to_tell": 3}, "mean_difference": 0.225, "mean_absolute_difference_as_percent_of_the_mean_size": 19.8, "mean_absolute_difference_in_changes_between_members_as_percent_of_their_mean_size": 24.5}, "HSE06, relaxed against HSE06": {"on_each_member's_sign": {"agree": 8, "disagree": 0}, "on_each_pair's_order": {"agree": 25, "disagree": 0, "too_close_to_tell": 3}, "mean_difference": 0.0, "mean_absolute_difference_as_percent_of_the_mean_size": 0.2, "mean_absolute_difference_in_changes_between_members_as_percent_of_their_mean_size": 1.0}, "r²SCAN against HSE06": {"on_each_member's_sign": {"agree": 7, "disagree": 0}, "on_each_pair's_order": {"agree": 17, "disagree": 0, "too_close_to_tell": 4}, "mean_difference": -0.0471, "mean_absolute_difference_as_percent_of_the_mean_size": 4.2, "mean_absolute_difference_in_changes_between_members_as_percent_of_their_mean_size": 8.3}}}, {"quantity": "the barrier of the lowest hop found at charge 0 (from two H on metals to H₂), in eV", "methods_and_checks": ["Plane-wave PAW DFT, in periodic amorphous cells of about 72 metal atoms that a learned potential quenched and r²SCAN relaxed. r²SCAN found the structures, and the hybrids are single points there. DD-PBE0 has 1/ε∞ of exact exchange, and HISS is a double range-separated hybrid. \"HSE06, relaxed\" is no single point, but has each structure converged again in HSE06. At each charge DFT relaxed starting structures about the site, and for a full shell that stayed there a learned potential proposed more. The lowest form at the site was taken, which needn't be the lowest in the cell. Where hops were searched, it then settled, step by step, into any lower minimum that it reaches with its electrons kept, either over less than 0.2 eV or, if that minimum is no hop away, by a way no higher than its lowest hop. Values are for the settled form unless they say otherwise. At charge 0 only forms with both H on metals were searched, and others may lie lower. At +2, which was searched less widely, the pair is H₂, or one H on metal with a hydroxyl near it. A hop moves an O or H by over 1.5 Å to another site, or changes what an H is bonded to. It keeps any trapped electrons at every minimum and saddle on its way, and in r²SCAN has a barrier back of at least 0.15 eV. Its barrier is r²SCAN's highest saddle over the start, with no zero-point energy or correction for images. Where it has several, those within 0.1 eV of that one were tested too, and some lower ones, as where its prefactor is large. Its rate adds the waiting time over any of them that lengthens the wait by a quarter or more in some method. An untested one may still be the slowest. A rate is along that one way, and counts no time in any minimum but the start. A hop's end may fall further. A single hop may be undone, so these aren't the activation energies of diffusion. A hop is a site's lowest of its sort in r²SCAN, even where the defect would sooner ionise. A site has no value where none of that sort was converged, and may have none where its search suggests a lower one, so those that have one needn't be typical. Nor has it one in a method in which the hop is shallow, with a filled level at its start or a counted saddle over the conduction edge or within 0.3 eV of it. Against the RPA at the same structures, 36 barriers of defects with H were on average 12% lower in r²SCAN, and 7 to 8% in HSE06 and DD-PBE0, while HISS's scattered by 12%. For 24 of bare vacancies, the root mean square difference was 5% in HSE06 and DD-PBE0, 10% in r²SCAN and 14% in HISS. Converged again in cells eight times as large, in r²SCAN at the lower cutoff, 61 barriers moved by 0.10 eV (root mean square; 12% of their mean), and most where the defect rearranges the film widely. Nine more had saddles whose filled level lay over r²SCAN's conduction edge or within 0.3 eV of it, and at least four of those ionised. Even with their electrons kept at the defect, the nine fell by 25% on average (17% in HSE06 at those structures), and two by over 75%. We found no measured barrier or rate that is known to be this defect's, so these values are unchecked. Models of films' anneals and transistors' drift that were built on like calculations have missed their tests against measurements."], "members": [{"member": "cell 2, site 164 (Ga3)", "r²SCAN": 1.23, "HSE06": 1.36, "DD-PBE0": 1.47, "HISS": 1.71, "HSE06, relaxed": 1.37}, {"member": "cell 3, site 134 (InGaZn)", "r²SCAN": 1.28, "HSE06": 1.36, "DD-PBE0": 1.43, "HISS": 1.56, "HSE06, relaxed": 1.36}, {"member": "cell 4, site 108 (Ga2Zn)", "note": "Its defect led to a lower form of the cell.", "r²SCAN": 1.6, "HSE06": 1.69, "DD-PBE0": 1.8, "HISS": 2.02, "HSE06, relaxed": 1.69}, {"member": "cell 6, site 131 (Ga3)", "r²SCAN": 1.41, "HSE06": 1.49, "DD-PBE0": 1.57, "HISS": 1.76, "HSE06, relaxed": 1.49}, {"member": "cell 8, site 91 (InGaZn)", "r²SCAN": 1.28, "HSE06": 1.37, "DD-PBE0": 1.43, "HISS": 1.53, "HSE06, relaxed": 1.37}], "agreement": {"margin": 0.05, "all methods": {"on_each_member's_sign": {"agree": 5, "disagree": 0}, "on_each_pair's_order": {"agree": 6, "disagree": 0, "too_close_to_tell": 4}}, "HSE06 against r²SCAN": {"on_each_member's_sign": {"agree": 5, "disagree": 0}, "on_each_pair's_order": {"agree": 7, "disagree": 0, "too_close_to_tell": 3}, "mean_difference": 0.094, "mean_absolute_difference_as_percent_of_the_mean_size": 6.9, "mean_absolute_difference_in_changes_between_members_as_percent_of_their_mean_size": 12.6}, "DD-PBE0 against r²SCAN": {"on_each_member's_sign": {"agree": 5, "disagree": 0}, "on_each_pair's_order": {"agree": 7, "disagree": 0, "too_close_to_tell": 3}, "mean_difference": 0.18, "mean_absolute_difference_as_percent_of_the_mean_size": 13.2, "mean_absolute_difference_in_changes_between_members_as_percent_of_their_mean_size": 26.4}, "HISS against r²SCAN": {"on_each_member's_sign": {"agree": 5, "disagree": 0}, "on_each_pair's_order": {"agree": 6, "disagree": 0, "too_close_to_tell": 4}, "mean_difference": 0.356, "mean_absolute_difference_as_percent_of_the_mean_size": 26.2, "mean_absolute_difference_in_changes_between_members_as_percent_of_their_mean_size": 69.0}, "HSE06, relaxed against r²SCAN": {"on_each_member's_sign": {"agree": 5, "disagree": 0}, "on_each_pair's_order": {"agree": 7, "disagree": 0, "too_close_to_tell": 3}, "mean_difference": 0.096, "mean_absolute_difference_as_percent_of_the_mean_size": 7.1, "mean_absolute_difference_in_changes_between_members_as_percent_of_their_mean_size": 14.9}}}]}